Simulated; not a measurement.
{"formula": "K3Mn2PaSe6", "space_group": "C2/m", "property": "band gap", "method": {"name": "HSE06, without phonons or spin–orbit coupling, but for the values that name the coupling", "program": "dft", "known_error": "In our tests on eight chalcogenides of divalent manganese, HSE06 missed the measured gap by 0.3 eV on average, and was about 1 eV too narrow in the one oxide."}, "notes": ["Excitations within a partly filled d shell can absorb light far below this gap.", "That is with the moments along c, and is only an estimate, since a magnet's band edges may be other states in the two methods.", "Coordinates of k are in the reciprocal axes of the conventional cell.", "The remaining notes are on the crystal's structure and ground state.", "Few compounds of Pa have been made, so a missing competing phase is likelier than usual.", "r²SCAN+rVV10 can choose the wrong magnetic order, or give one to a crystal that really has none."], "values": {"band_gap_eV": 2.51, "gap_type": "indirect, but nearly direct", "valence_top_at": "zone-boundary point k = (0.5, 0.5, 0)", "conduction_bottom_at": "zone-boundary point k = (0, 1, 0.5)", "least_direct_gap_eV": 2.53, "least_direct_gap_at": "zone-boundary point k = (0.5, 0.5, 0)", "band_gap_with_spin_orbit_eV": 2.37}, "structure": {"cell": {"a": 6.965, "b": 12.067, "c": 7.907, "beta": 107.05}, "sites": [["K", "2a", 0, 0, 0], ["K", "4g", 0, 0.3322, 0], ["Mn", "4h", 0, 0.1665, 0.5], ["Pa", "2d", 0, 0.5, 0.5], ["Se", "4i", 0.2305, 0, 0.7001], ["Se", "8j", 0.2348, 0.3318, 0.6997]], "relaxed_in": "r²SCAN+rVV10", "starting_structure": "a calculated one from the Alexandria database"}, "ground_state": {"method": "r²SCAN+rVV10", "program": "dft", "energy_above_hull_meV_per_atom": 10, "band_gap_eV": 1.39, "band_gap_with_spin_orbit_eV": 1.25, "magnetic_order": "antiferromagnetic"}, "notes_on_the_results": {"notes": ["The gap with spin–orbit coupling is HSE06's, less the 0.14 eV that the coupling takes from the gap in r²SCAN+rVV10 on this structure."]}, "run_times": {"this_property": ["HSE06 single point with band energies (12 atoms, 3×3×3 k-mesh, bands at 7 k-points, spin-polarised): 3.1 min on 16 vCPUs (AMD EPYC)."]}}